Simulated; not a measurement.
{"formula": "SrPbGeO4", "space_group": "P2_12_12_1", "property": "electric field gradients and quadrupole couplings", "method": {"name": "r²SCAN", "program": "dft", "known_error": "In our tests on 74 crystals, 83 quadrupole couplings of various elements lay typically 10% from the measured ones, and within 25% four times in five, though small ones can be far off."}, "notes": ["The gradients are for atoms at rest. Vzz is the tensor's principal value of largest size. A coupling is the size of eQVzz/h, for the isotope's tabulated quadrupole moment Q (Stone, IAEA, INDC(NDS)-0833, 2021). A site's number counts its element's sites in the structure's order.", "Spin–orbit coupling is left out, which can move the gradients at and beside Pb. In our tests it moved some heavy elements' by next to nothing, and Bi's in Bi₂Se₃ by over half.", "We haven't compared a gradient at Pb with measurement, so the known error doesn't cover it.", "The remaining notes are on the crystal's structure and ground state.", "The gap in r²SCAN is typically 20 to 30% too narrow, by our tests.", "With spin–orbit coupling a gap in r²SCAN is usually too narrow, so it needn't be nearer the real one than the gap without."], "caution": "Some of these results are doubtful; see the notes after them.", "values": {"sites": {"Sr": {"Vzz_1e21_V_per_m2": 5.7, "asymmetry": 0.18, "isotope": "87Sr", "quadrupole_coupling_size_MHz": 42.0, "highest_NQR_line_MHz": 6.99}, "Pb": {"Vzz_1e21_V_per_m2": -32.4, "asymmetry": 0.4}, "Ge": {"Vzz_1e21_V_per_m2": -4.26, "asymmetry": 0.98, "isotope": "73Ge", "quadrupole_coupling_size_MHz": 20.2, "highest_NQR_line_MHz": 3.09}, "O1": {"Vzz_1e21_V_per_m2": 7.59, "asymmetry": 0.72, "Vzz_axis": "at 13° to its shortest bond (to Ge)", "isotope": "17O", "quadrupole_coupling_size_MHz": 4.7, "highest_NQR_line_MHz": 1.3}, "O2": {"Vzz_1e21_V_per_m2": 9.68, "asymmetry": 0.24, "Vzz_axis": "towards a neighbouring Ge", "isotope": "17O", "quadrupole_coupling_size_MHz": 5.99, "highest_NQR_line_MHz": 1.78}, "O3": {"Vzz_1e21_V_per_m2": 6.78, "asymmetry": 0.79, "Vzz_axis": "towards a neighbouring Ge", "isotope": "17O", "quadrupole_coupling_size_MHz": 4.19, "highest_NQR_line_MHz": 1.15}, "O4": {"Vzz_1e21_V_per_m2": 7.9, "asymmetry": 0.21, "Vzz_axis": "towards a neighbouring Ge", "isotope": "17O", "quadrupole_coupling_size_MHz": 4.89, "highest_NQR_line_MHz": 1.45}}}, "structure": {"cell": {"a": 6.008, "b": 7.323, "c": 9.966}, "sites": [["Sr", "4a", 0.0209, 0.2484, 0.2075], ["Pb", "4a", 0.0681, 0.4371, 0.592], ["Ge", "4a", 0.0247, 0.9634, 0.587], ["O", "4a", 0.0458, 0.5607, 0.0693], ["O", "4a", 0.1075, 0.7374, 0.5499], ["O", "4a", 0.2114, 0.4898, 0.8082], ["O", "4a", 0.2493, 0.9455, 0.1738]], "relaxed_in": "r²SCAN", "starting_structure": "a calculated one from the Materials Project"}, "ground_state": {"method": "r²SCAN", "program": "dft", "energy_above_hull_meV_per_atom": 0, "magnetic_order": "none"}, "notes_on_the_results": {"notes": ["By Löwdin's projections, O1's p orbital along the axis of Vzz holds 1.54 electrons, and the two across it 1.74 each on average; O2's p orbital along the axis of Vzz holds 1.51 electrons, and the two across it 1.77 each on average; O4's p orbital along the axis of Vzz holds 1.54 electrons, and the two across it 1.75 each on average. These counts move charge from anions to cations, so they compare only between sites with like neighbours, and to about 0.03 electron. In our tests such counts followed large changes of a gradient, but not always those of about 10%.", "Where the asymmetry is near 1, Vzz's sign and axis say little."]}, "run_times": {"this_property": ["r²SCAN single point with electric field gradients (28 atoms, 90 k-points): 19 s on 16 vCPUs (AMD EPYC).", "r²SCAN single point (28 atoms, 90 k-points): 30 s on 16 vCPUs (AMD EPYC).", "Together these used 13 vCPU-minutes."]}}